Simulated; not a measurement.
{"step": "Ti(N(CH3)2)2Cl2* → Ti(CH3NCH2)(N(CH3)2)Cl2* + H*", "covered_by": "CH3CH(CH2)CH3*, 5 in the cell, or 3.7 a nm²", "abbreviations": {"CH3CH(CH2)CH3": "isobutyl, C4H9"}, "face": "γ-TiAl(110)", "about": "Part of a network of reactions for the thermal atomic layer deposition of TiAl on itself. The slab was cut from the crystal at rev-vdW-DF2's lattice (a = 2.808, c = 4.064 Å), and is 8.4 Å thick, with its lowest 57% of atoms held and Al outermost. Its indices are those of the usual four-atom cell, whose a is √2 times that one. In rev-vdW-DF2 it had the lowest surface energy, by only 1 to 3%, of 8 endings of 5 low-index faces that aren't polar, each in its smallest cell, at chemical potentials midway between those of the film's equilibria with its two neighbouring solids. In rev-vdW-DF2's tests of this slab with Cl, CO and an adatom, a finer k-mesh than the energies' moved an energy of adsorption by up to 0.02 eV (1.3%), a wider cell (where the site was the same) by 0.02 eV (1.4%), and more held layers by 0.09 eV (6.0%), where the percentages are of those energies' mean size. The film is taken to be this form of the crystal, though it may grow in another, or be amorphous. The clean slab has no moment in rev-vdW-DF2, but r²SCAN+rVV10 has a magnetic state that is 5 meV an atom lower, which isn't used.", "method": "Plane-wave PAW DFT in our DFT code. rev-vdW-DF2 made the structures and vibrations, from starts that learned potentials proposed, and r²SCAN+rVV10, optB88-vdW and RPBE are single points on those structures. optB88-vdW is close kin to rev-vdW-DF2, so their agreement shows little. RPBE has no dispersion, so it binds large fragments too weakly, to the slab and to each other. A star marks what is adsorbed. Energies are electronic, with no zero-point energy unless they say so. PET-MAD ran with D3 dispersion. The slab is Al48Ti36, with its lowest 48 atoms held, in a cell of 1.37 nm² by 30 Å, with a dipole correction. Its k-mesh is 2×2 shifted for structures and 3×3 for energies, which are extrapolated from a Gaussian smearing of 0.2 eV. Each energy had a search for lower electronic states. rev-vdW-DF2's also tested for a magnet, and the other methods have spin only where it found one. In a bond or a structure the slab's atoms are marked (s) and the layer's (l), and z is from the slab's highest atom under the layer alone. Atoms count as bonded within 1.22 times the sum of their covalent radii plus 0.1 Å, and hollows of different stacking aren't told apart. Wavenumbers are with the slab held still, so by the reduced mass the stretch of a bond to one of its atoms is too low, by up to about half where that atom is much the lighter. The layer is held still too, so the stretch of a heavy atom's bond to one of its light atoms can be several times too low. The layer's copies are spectators, and whatever the equation names is added to them. Every structure has that same count, which stay whole on the slab but are arranged anew, and its energy is taken against the layer alone, as its own search arranged it, which needn't be the lowest way. What is added can squeeze the spectators into the rest of a small cell, which can cost more than on a wide face at this coverage. Only a metal atom that is added, bare or in a complex, may bond to spectators, and not if one of its ligands is their like. Any other bond to one counts as another species, and so as another step. Whether such a layer would form, or last at a process's temperature, isn't tested here. Each reactant and product is at its lowest found, in a cell of its own with the whole layer. But Ti(N(CH3)2)2Cl2* was sought by landing the free molecule, so a lower form may lie behind a barrier. A path may pass through such a form, and the values still count from the given one.", "the_layer_alone_in_rev-vdW-DF2": {"copies_by_their_bonds": {"C to 1 Al": 4, "C to 1 Al; C to 1 Al and 2 Ti; H to 1 Ti (×2)": 1}, "it_rebuilds_the_face": "It moves atoms of the slab by up to about 1.4 Å."}, "search": "The learned potential PET-MAD began 18 scans and 40 guesses with the bonds half made, tried tops in 112 further arrangements of the spectators, and refined the lowest. DFT tried 3 of its lowest paths, and a lower one may exist. Moves between sites, of the spectators too, are taken to be faster than the step.", "known_errors": ["Against 15 barriers of small molecules on Ru, Rh, Ir and NiAl, derived from measurements (three are those of functionals that match molecular beams, one of them RPBE), the mean absolute error was 0.41 eV (46% of the mean size) in rev-vdW-DF2, 0.50 (55%) in r²SCAN+rVV10, 0.35 (39%) in optB88-vdW and 0.16 (18%) in RPBE. On average rev-vdW-DF2 put the 7 from the gas 0.56 eV (77%) too low, the 5 splittings on the surface 0.29 eV (31%) too low and the 3 recombinations 0.28 eV (22%) too high. In rev-vdW-DF2, 29 differences between them of over 0.2 eV (0.87 on average) were 58% off, and 86% had the right sign. So rev-vdW-DF2 missed our pass mark (0.2 eV and 25%, with differences under 50% off and 85% right in sign). RPBE met it. Trends between faces are barely tested. No measured case had a halogen, a precursor or a large ligand, or was on Mo or a silicide.", "In all 26 whole reactions that were checked against tabulated enthalpies (of metal halides, carbonyls and RuO₄), all four methods put the way from the gaseous precursor to the film too far uphill, by a mean 1.6 to 1.9 eV a molecule (47% to 57% of the mean size). Their spread doesn't show this error, and how it's shared among the steps is unknown.", "That check is of clean faces. Among spectators only two values were checked, water's binding among O on Ru and CO's barrier to burning among O on Rh (with 0.44 of a layer, against the measured 0.5), and the mean absolute error was 0.18 eV (20% of the mean size) in rev-vdW-DF2, 0.33 (37%) in r²SCAN+rVV10, 0.18 (21%) in optB88-vdW and 0.27 (30%) in RPBE. These are too few for a pass.", "A lower arrangement may exist. A fragment that is no step's reactant has seldom had such a start.", "Of 161 random states and tops on covered faces, a search twice as long from another seed found one lower by over 0.1 eV for 29 (18%), by 1.12 eV at most, and only a higher one for 25. It found one for 1 of the 2 that had none.", "In 14 random cases with no spin in the narrower cells, VASP's r²SCAN+rVV10 gave the saddles' heights over their two ends within 0.008 eV of this program's on average (1.0% of their mean size), and 0.04 eV at worst."], "outcome": "The top is a saddle that was converged on DFT's forces, with a negative curvature along its mode. DFT relaxations from its two sides gave the structures before and after it. Those could stop at 0.05 eV/Å, so either may be a shelf and no true minimum.", "top_above_the_reactants_eV": {"covered": {"rev-vdW-DF2": 2.07, "r²SCAN+rVV10": 2.14, "optB88-vdW": 1.95, "RPBE": 3.34, "range": "1.39 eV, 59% of their mean size (0.19 eV without RPBE)"}, "clean": {"rev-vdW-DF2": 1.35, "r²SCAN+rVV10": 1.41, "optB88-vdW": 1.42, "RPBE": 1.48}}, "top_above_the_free_molecule_eV": {"covered": {"rev-vdW-DF2": 1.53, "r²SCAN+rVV10": 1.57, "optB88-vdW": 1.17, "RPBE": 3.58, "range": "2.41 eV, 123% of their mean size (0.40 eV without RPBE)", "signs": "agree"}, "clean": {"rev-vdW-DF2": -0.97, "r²SCAN+rVV10": -1.1, "optB88-vdW": -0.99, "RPBE": 1.05}}, "rise_of_the_top_from_the_clean_face_eV": {"rev-vdW-DF2": 2.5, "r²SCAN+rVV10": 2.67, "optB88-vdW": 2.16, "RPBE": 2.54, "range": "0.51 eV, 21% of their mean size (0.51 eV without RPBE)", "signs": "agree"}, "rates": {"about": "By transition-state theory, at kT/h over the highest in free energy of the top and the two sides, with no tunnelling, diffusion or count of equivalent paths. Where two fragments meet, a constant is per site, and is to be multiplied by both coverages. The adsorbate's atoms vibrate harmonically on a rigid slab, with imaginary modes and those under 50 cm⁻¹ raised to that, which understates the entropy of what is loosely bound. They leave out the layer's own vibrations and the entropy of its arrangements. The products apart have no energy here, so no rise to them is counted.", "°C": [200, 300, 400], "forward": {"rev-vdW-DF2_zero_point_change_to_the_top_eV": -0.17, "rev-vdW-DF2_prefactor_over_the_top_at_300_°C_per_s": "9.9e+11", "log10_rate_constant_per_s": {"rev-vdW-DF2": [-8.3, -4.7, -2.2], "r²SCAN+rVV10": [-9.0, -5.3, -2.7], "optB88-vdW": [-7.0, -3.6, -1.3], "RPBE": [-21.8, -15.8, -11.6], "range": [14.8, 12.2, 10.3], "range_without_RPBE": [2.0, 1.7, 1.4]}}, "from_the_gas": {"about": "Of an ideal gas that is trapped at every collision, and then either leaves or takes this step, on 15 sites a nm². It assumes a free way to where the path begins, which may be a ready hole in the layer, so the real chance may be orders of magnitude lower.", "collisions_per_site_and_s_at_10_Pa": [5600.0, 5100.0, 4700.0], "log10_chance_per_collision_if_the_way_in_is_free": {"rev-vdW-DF2": [-21.0, -18.2, -16.2], "r²SCAN+rVV10": [-21.4, -18.6, -16.5], "optB88-vdW": [-17.2, -15.0, -13.5], "RPBE": [-42.8, -36.2, -31.5], "range": [25.6, 21.2, 18.0], "range_without_RPBE": [4.2, 3.6, 3.0]}}}, "in_rev-vdW-DF2": {"apart": {"Ti(N(CH3)2)2Cl2*": "it lies clear of the slab"}, "along_the_path": {"before": {"eV_against_the_top_on_the_structures_mesh": -1.65, "parting_C2–H3_Å": 1.1, "bonded": "it lies clear of the slab"}, "top": {"eV_against_the_top_on_the_structures_mesh": 0.0, "parting_C2–H3_Å": 2.13, "bonded": "H to 1 Al"}, "after": {"eV_against_the_top_on_the_structures_mesh": -0.66, "parting_C2–H3_Å": 4.08, "bonded": "H to 2 Al and 1 Ti"}}, "at_the_top": {"bonds_to_the_slab_Å": {"H3–Al(s)": [1.66]}, "own_bonds_Å": {"Ti1–N6": 2.0, "C2–N6": 1.31, "N6–C7": 1.47, "Ti1–N15": 1.88, "C11–N15": 1.46, "N15–C16": 1.45, "Ti1–Cl20": 2.25, "Ti1–Cl21": 2.26}, "bader_charge_e": -0.51, "bader_charges_e": {"Ti1": 1.86, "C2": 0.54, "N6": -1.22, "C7": 0.3, "C11": 0.32, "N15": -1.1, "C16": 0.35, "Cl20": -0.62, "Cl21": -0.62}, "work_function_eV": {"the_layer_alone": 4.2, "with_it": 3.86}, "moment_of_the_cell_μB": 0.52, "wavenumbers_cm-1": "73i 26 42 49 55 67 90 92 98 104 109 118 129 145 180 187 213 233 243 288 316 338 377 388 436 490 535 584 708 881 927 929 1039 1048 1072 1089 1099 1143 1224 1240 1330 1389 1397 1410 1413 1424 1429 1435 1438 1442 1456 1493 2873 2886 2913 2930 2938 2972 3001 3008 3013 3028 3148", "to_the_nearest_spectators_Å": ["H3–H(l) 2.11", "H5–H(l) 2.20", "H12–H(l) 2.36"], "structure_Å": "Ti1 0.00 0.00 4.57; C2 2.22 -0.39 2.63; H3 2.35 -1.68 0.94; H4 1.58 0.11 1.90; H5 3.29 -0.48 2.43; N6 1.74 -0.66 3.82; C7 2.65 -1.25 4.81; H8 2.22 -1.17 5.82; H9 2.82 -2.31 4.58; H10 3.62 -0.72 4.81; C11 -2.25 -0.80 6.02; H12 -3.10 -1.42 5.68; H13 -2.24 -0.78 7.12; H14 -2.43 0.23 5.66; N15 -0.98 -1.30 5.50; C16 -0.64 -2.63 5.97; H17 0.33 -2.95 5.57; H18 -1.39 -3.37 5.64; H19 -0.59 -2.66 7.07; Cl20 -1.19 0.82 2.84; Cl21 0.56 1.52 6.15; Al(s) 2.74 -1.30 -0.63; H(l) 2.44 -3.45 2.10; H(l) 5.03 0.77 1.95; H(l) -4.11 -3.37 4.82"}}, "notes": ["Ti(N(CH3)2)2Cl2* is bound differently on the clean face (Ti to 4 Al and 1 Ti; N to 1 Al (×2); Cl to 1 Al (×2)), so the two faces' values are of unlike states.", "The two faces' tops are bound in unlike ways, so their difference includes a change of path.", "In RPBE the reactant lies above the free molecule at this structure, so barriers and rates from that state mean little there."], "doubts": ["Some of these results are doubtful; see the notes after them."], "notes_on_the_results": {"doubts": ["Ti(N(CH3)2)2Cl2*, with the layer, moves an atom of the slab by about 1.4 Å, so it doesn't simply lie on the face as that was cut.", "The top, with the layer, moves an atom of the slab by about 1.38 Å, so it doesn't simply lie on the face as that was cut.", "The top has a moment, but r²SCAN+rVV10 would make the whole slab a magnet. So that method ran without spin, and its energy includes rev-vdW-DF2's change with spin, of -0.04 eV."]}, "run_times": ["a search for a fragment's layers with the learned potential PET-MAD (214 atoms): 9,742 s on 16 vCPUs (AMD EPYC).", "anneals by molecular dynamics, and relaxations with a learned potential, and not DFT (149 atoms): 112 s on one shared H100.", "relaxations with a learned potential, and not DFT (149 atoms): 2 s on one shared H100.", "rev-vdW-DF2 relaxation of a slab in our DFT code, 5 runs (149 atoms): 133 to 330 s each on 16 vCPUs (AMD EPYC).", "rev-vdW-DF2 single point on a slab in our DFT code, with a search for lower electronic states, 6 runs (149 to 170 atoms): 43 to 1,130 s each on 16 vCPUs (AMD EPYC, Intel Xeon).", "a search for a fragment's poses with the learned potential PET-MAD (105 atoms): 1,780 s on 16 vCPUs (AMD EPYC).", "a search for a step's saddles with the learned potential PET-MAD, 2 runs (105 to 170 atoms): 1,109 to 5,455 s each on 16 vCPUs (AMD EPYC, Intel Xeon).", "a search for a fragment's poses among spectators with the learned potential PET-MAD (170 atoms): 4,818 s on 16 vCPUs (AMD EPYC).", "rev-vdW-DF2 search for a saddle and its ends in our DFT code, with the learned potential PET-MAD choosing the steps, 2 runs (170 atoms): 1,431 to 2,763 s each on 16 vCPUs (AMD EPYC, Intel Xeon).", "r²SCAN+rVV10 single point on a slab in our DFT code, with a search for lower electronic states, 3 runs (149 to 170 atoms): 194 to 372 s each on 16 vCPUs (AMD EPYC, Intel Xeon).", "optB88-vdW single point on a slab in our DFT code, with a search for lower electronic states (149 atoms): 149 s on 16 vCPUs (Intel Xeon).", "RPBE single point on a slab in our DFT code, with a search for lower electronic states (149 atoms): 93 s on 16 vCPUs (AMD EPYC).", "optB88-vdW single point on a slab in our DFT code, with a search for lower electronic states, 2 runs (170 atoms): 204 to 270 s each on 32 vCPUs (AMD EPYC).", "RPBE single point on a slab in our DFT code, with a search for lower electronic states, 2 runs (170 atoms): 870 to 976 s each on 32 vCPUs (Intel Xeon).", "rev-vdW-DF2 force constants of an adsorbate by finite differences in our DFT code, 8 runs (170 atoms): 653 to 2,132 s each on 16 vCPUs (AMD EPYC, Intel Xeon).", "rev-vdW-DF2 single point on a slab in our DFT code, with a search for lower electronic states (170 atoms): 270 s on 32 vCPUs (AMD EPYC)."]}